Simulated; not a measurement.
{"formula": "Y3GeO5(OH)3", "space_group": "P2_1/m", "property": "band gap", "method": {"name": "HSE06, without phonons or spin–orbit coupling, but for the values that name the coupling", "program": "dft"}, "notes": ["Coordinates of k are in the reciprocal axes of the conventional cell."], "structure": {"cell": {"a": 5.499, "b": 10.254, "c": 5.875, "beta": 105.12}, "sites": [["Y", "2e", 0.2213, 0.25, 0.1896], ["Y", "4f", 0.3162, 0.0431, 0.699], ["Ge", "2e", 0.8064, 0.25, 0.5267], ["O", "2e", 0.4445, 0.25, 0.8979], ["O", "2e", 0.9318, 0.25, 0.8363], ["O", "4f", 0.007, 0.627, 0.5938], ["O", "4f", 0.2705, 0.0184, 0.0674], ["O", "4f", 0.4542, 0.6306, 0.539], ["H", "2e", 0.6254, 0.25, 0.9091], ["H", "4f", 0.1596, 0.5507, 0.0903]], "relaxed_in": "r²SCAN", "starting_structure": "a guess, made by putting other elements into another crystal's structure, and relaxing or resizing it with learned potentials"}, "values": {"band_gap_eV": 6.1, "gap_type": "indirect, but nearly direct", "valence_top_at": "zone-boundary point k = (0, 0, 0.5)", "conduction_bottom_at": "Γ", "least_direct_gap_eV": 6.11, "least_direct_gap_at": "Γ", "band_gap_with_spin_orbit_eV": 6.1}, "ground_state": {"method": "r²SCAN", "program": "dft", "energy_above_hull_meV_per_atom": 0, "band_gap_eV": 5.01, "magnetic_order": "none"}, "notes_on_the_results": {"notes": ["Spin–orbit coupling doesn't change the gap in r²SCAN on this structure, and so is taken not to change HSE06's."], "on_the_method": {"known_error": "In our tests on 19 crystals other than halides to which it gave over 6 eV, HSE06 missed the measured gap, mostly an edge of absorption, by 0.65 eV on average, and was usually too narrow."}}, "run_times": {"this_property": ["HSE06 single point with band energies (30 atoms, 18 k-points, bands at 6 k-points): 34 s on 16 vCPUs (Intel Xeon).", "r²SCAN+SOC single point with band energies (30 atoms, 32 k-points, with a search for the band edges over many further k-points): 45 s on 16 vCPUs (Intel Xeon).", "Together these used 21 vCPU-minutes.", "Of these, the runs added for a study of the band edges with spin–orbit coupling (methods run: r²SCAN+SOC) used 12 vCPU-minutes.", "A calculation may also rest on runs that weren't added for it."]}}